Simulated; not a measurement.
{"formula": "Ca2TiPt4Ga3", "space_group": "P-4m2", "property": "plasma frequency and Fermi velocity", "method": {"name": "r²SCAN", "program": "The DFT code and BoltzTraP2 26.3.1", "known_error": "In our tests on 28 metals, its plasma frequencies missed the measured ones by 13% in the median and were mostly too high, most of all in the magnets Fe and FeSn, at 1.7 and 2.6 times the measured."}, "notes": ["BoltzTraP2 interpolated the bands from 7560 irreducible k-points. The sums over the Fermi surface are at 300 K, without spin–orbit coupling. The plasma frequency is Drude's, unscreened. All electrons are taken to have one mean free path λ, which isn't calculated. Correlations that make electrons heavier are left out.", "These are the figures of the magnetic order that is given, and can change much with that order."], "caution": "The crystal's structure or ground state is in some doubt; see the notes after the results.", "structure": {"cell": {"a": 4.108, "c": 11.075}, "sites": [["Ca", "2g", 0, 0.5, 0.2572], ["Ti", "1a", 0, 0, 0], ["Pt", "1c", 0.5, 0.5, 0.5], ["Pt", "1d", 0, 0, 0.5], ["Pt", "2g", 0, 0.5, 0.8587], ["Ga", "1b", 0.5, 0.5, 0], ["Ga", "2g", 0, 0.5, 0.6327]], "relaxed_in": "r²SCAN", "starting_structure": "a calculated one from the Alexandria database"}, "values": {"plasma_frequency_eV": 2.25, "rms_fermi_velocity_1e5_m_per_s": 2.95, "resistivity_times_mean_free_path_1e-16_ohm_m2": 31.6, "lowest_plasma_frequency_eV": 1.37, "highest_plasma_frequency_eV": 2.58, "resistivity_times_mean_free_path_along_best_axis_1e-16_ohm_m2": 24.6, "resistivity_times_mean_free_path_along_worst_axis_1e-16_ohm_m2": 72.6}, "ground_state": {"method": "r²SCAN", "program": "dft", "energy_above_hull_meV_per_atom": 23, "magnetic_order": "antiferromagnetic"}, "notes_on_the_results": {"notes": ["The plasma frequency is 2.58 eV in the ab plane and 1.37 along c, with a root mean square of 2.25. On their own k-mesh, these sums have 0.42 states per eV and atom at the Fermi level.", "The resistivity times λ is 24.6 × 10⁻¹⁶ Ω m² in the ab plane and 72.6 along c, with a harmonic mean of 31.6.", "The remaining notes are on the crystal's structure and ground state.", "DFT often gives a metal weak moments that the real one lacks, so this one's may not be real."]}, "run_times": {"this_property": ["r²SCAN single point with band energies, 39 runs (20 atoms, 243 k-points, spin-polarised): from 51 s (bands at 30 k-points) to 5.4 min (bands at 320 k-points) on 16 vCPUs (AMD EPYC), summing to 2.5 h.", "BoltzTraP2, band interpolation and Boltzmann transport, 6 runs (20 atoms): from 3 s (18 bands, 161 irreducible k-points) to 66 s (18 bands, 2,669 irreducible k-points) on 4 vCPUs (AMD EPYC), summing to 93 s.", "BoltzTraP2, band interpolation and Boltzmann transport (20 atoms, 18 bands, 7,560 irreducible k-points): 5.1 min on 32 vCPUs (AMD EPYC).", "Together these used 43 vCPU-hours."]}}